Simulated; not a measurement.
{"property": "binding of a point defect to a dislocation", "host": "C", "host_structure": "diamond-cubic", "dislocation": "90° Shockley partial", "burgers_vector": "1/6⟨112⟩, 1.45 Å long", "line": "⟨110⟩", "glide_plane": "{111}", "form": "glide set, with the double-period reconstruction", "defect": "interstitial N", "series": ["Interstitials at the 90° Shockley partial (double period) in diamond, by defect", "Interstitial N at the dislocations of diamond, by dislocation", "Interstitial N at the 90° Shockley partial (double period) in diamond-cubic elements, by host"], "definition": "The defect's energy in the perfect crystal less that at its best place found at the core, each over the same cell without it, so that a positive value means attraction. The defect is defined by the atoms added and removed, and may take any shape. The main value has the Fermi level at the middle of each method's own gap, and on each side the charge that HSE06 makes stable there, among those found. The cores' own bands keep their filling.", "cell": "A periodic cell of 576 atoms, 10.1 Å long along the line, has two straight dislocations of opposite sign, joined by a ribbon of intrinsic stacking fault. Each lies 12 Å from the nearest other, and the cell was strained to cancel its mean stress, except along the line. One dislocation takes the defect.", "method": "Plane-wave PAW DFT in our DFT code, at 0 K, with no vibrations or spin–orbit coupling. Every run has a cutoff of 330 eV (the middle of its fade, and below the program's default for many elements) and Gaussian smearing of 0.01 eV. r²SCAN relaxed the structures, at its own lattice. The values in HSE06 and a dielectric-dependent r²SCAN hybrid (17.3% exact exchange, which is 1/ε∞ in r²SCAN) are single points on those. Each supercell's energy follows our DFT code's search for lower electronic states, magnetic ones included. The reference is a perfect supercell of 576 atoms with the same length along the line. Forces are under 0.02 eV/Å, at the k-point (¼, ¼, ¼). Charged cells have Kumagai and Oba's correction, with r²SCAN's static permittivity (a mean of 5.8), and the two cells are aligned by the potential at the atoms farthest from the cores. A charge counts only where our own test finds its carriers bound to the defect, and not spread through the cell or along a core. A carrier that only a hybrid's own relaxation would trap is missed.", "search": "At the core the learned potential PET-MAD made 96 relaxations, from unlike hollows and other places and from random leaps. At each charge of the main search another learned potential relaxed 76 starts. In 144 more in all, the interstitial had changed places with a near atom. DFT relaxed 12 structures: the lowest of those, and at other charges its own lowest. The perfect crystal was searched likewise, with 3 in DFT.", "known_errors": "This kind of calculation missed its small check against measurements. In Si, r²SCAN binds neutral O 44% and neutral B 90% more strongly than measured, and neutral Au 53% more weakly, though measurements average over sites. A weaker check of sites, mostly against images of nitride alloys, passed with 9 of 10: in eight cases in GaN, AlN and diamond (four from one experiment) r²SCAN puts the solute on the observed side of the core, as its size alone would, and in GaN it picks the dislocation that gathers more Al, but not the one that gathers more Mg. Binding energies in other hosts, and the charge levels, are unchecked. In 15 repeats, a cell with 1.8 times the atoms changed r²SCAN's binding by 0.025 eV (3%) on average, and by up to 0.08 eV (20%) for a charged dopant in GaAs. In 5, a longer line changed it by 0.016 eV (1%) on average. In 29 random cases, two searches from different seeds, one twice as wide and neither with exchanges of atoms, gave main values within 0.05 eV in 25. For a vacancy and an interstitial in SiC they differed by 0.6 and 0.7 eV (19 and 66%). In 6 cases the energy at some charge differed by over 0.1 eV, so the other charges and the levels are less sure. On 67 bindings in 14 semiconductors, r²SCAN in VASP differed by 0.024 eV (2%) on average, and at most by 0.18 eV (43%), for Cu in InP. That leaves out five in which VASP ended in another spin state, and those in which it gave no value. In 58 tests of r²SCAN, PBEsol and RPBE on small cells, these settings gave forces within 0.5% of those at 600 eV with the default cores.", "doubts": ["Some of these results are doubtful; see the notes after them."], "charge": {"at_the_core": 0, "in_the_perfect_crystal": 0}, "binding_energy_eV": {"r²SCAN": 6.96, "HSE06": 6.91, "dielectric-dependent r²SCAN hybrid": 7.03}, "agreement": "All find attraction. They span 0.12 eV, or 2% of their mean size.", "by_charge": {"+1": {"r²SCAN at the core": "3 C at 1.41–1.47 Å, 0.0 μB", "r²SCAN in the perfect crystal": "3 C at 1.26–1.40 Å, 0.0 μB", "binding_eV": {"r²SCAN": 7.59, "HSE06": 7.57}}, "0": {"r²SCAN at the core": "3 C at 1.41–1.47 Å, 1.0 μB", "r²SCAN in the perfect crystal": "3 C at 1.27–1.38 Å, 1.0 μB", "binding_eV": {"r²SCAN": 6.96, "HSE06": 6.91}}, "−1": {"r²SCAN at the core": "3 C at 1.41–1.47 Å, 0.0 μB", "r²SCAN in the perfect crystal": "3 C at 1.27–1.38 Å, 0.0 μB", "binding_eV": {"r²SCAN": 7.1, "HSE06": 7.04}}, "−3": {"r²SCAN at the core": "leaves electrons in a band", "r²SCAN in the perfect crystal": "not calculated"}}, "charge_levels": {"about": "Transitions between the charges that count, in eV above the perfect crystal's valence edge, so with no shallow, hydrogen-like ones. HSE06 has only the charges that r²SCAN makes stable, or nearly so, in or near its gap, at the core or in the crystal. The core's are given only within the window in which the clean core stays neutral, as judged by the clean array's bands and by opening a bond to trap two carriers.", "r²SCAN": {"crystal's_gap": 4.38, "in_the_perfect_crystal": {"+1/0": 0.21, "0/−1": 3.47}, "window": [0.01, 3.88], "at_the_core": {"+1/0": 0.84, "0/−1": 3.32}, "binding_eV_with_the_Fermi_level_at_the_window's_ends": [7.59, 7.1]}, "HSE06": {"crystal's_gap": 5.29, "in_the_perfect_crystal": {"+1/0": 0.69, "0/−1": 4.01}, "window": [0.01, 4.81], "at_the_core": {"+1/0": 1.36, "0/−1": 3.88}, "binding_eV_with_the_Fermi_level_at_the_window's_ends": [7.57, 7.04]}}, "by_place": {"about": "r²SCAN's binding at each unlike place that it relaxed, with the charge −1 there and in the perfect crystal.", "columns": ["x from the core's middle (Å)", "y", "the clean site's volume (% over the crystal's)", "nearest atoms", "binding (eV)"], "rows": [[0.1, -0.7, 3.0, "3 C at 1.41–1.47 Å", 7.1], [0.9, 1.2, 7.6, "2 C at 1.30–1.31 Å", 6.31], [-0.5, 1.6, 7.0, "3 C at 1.31–1.41 Å", 5.8], [0.0, -0.8, 3.0, "3 C at 1.35–1.41 Å", 5.75], [0.7, -0.4, 3.8, "3 C at 1.36–1.38 Å", 5.34]]}, "structures_in_r²SCAN": {"about": "Of the main states. Atoms are given in Å from the guest, with z along the line, and at the core y normal to {111}. The crystal's nearest neighbours are 1.54 Å apart. An interstitial's clean site is the six nearest atoms of the clean cell. A Löwdin charge depends on its basis, and suits only a comparison of the two places.", "clean_core": {"period_ang": 5.03, "in_5.03_ang_of_line": {"rings_of_3_4_5_or_7_atoms": {"5": 4, "7": 8}, "atoms_without_their_four_usual_neighbours": {}}, "shortest_and_longest_bonds_ang": {"C–C": [1.48, 1.71]}, "least_and_greatest_bond_angle_deg": [94, 133]}, "at_the_core": {"ang_from_the_core's_middle": 0.7, "side": "the extra half-plane's (compressed)", "clean_site's_Voronoi_volume_percent_over_the_crystal's": 3.0, "electron's_potential_energy_at_the_clean_site_over_the_far_atoms'_eV": 0.01, "nearest_atoms": "3 C at 1.41–1.47 Å", "host_atoms_that_moved_over_0.3_bonds": 3, "Lowdin_charge_e": -0.23, "moment_added_to_the_cell_muB": 1.0, "atoms": ["N 0.00 0.00 0.00", "C -0.47 0.60 -1.19", "C -0.47 0.62 1.18", "C 0.00 -1.47 0.03", "C 0.40 0.04 2.17", "C 0.38 0.01 -2.20", "C -1.94 0.15 -1.27", "C -1.94 0.16 1.28", "C 1.87 0.02 -1.40", "C 1.87 0.03 1.42", "C -1.42 -1.94 0.02", "C 0.70 -2.03 -1.21", "C 2.38 0.63 0.01", "C 0.70 -2.02 1.27", "C -0.14 2.17 -1.23", "C -0.14 2.18 1.22", "C -2.60 0.70 0.00"]}, "in_the_perfect_crystal": {"nearest_atoms": "3 C at 1.27–1.38 Å", "host_atoms_that_moved_over_0.3_bonds": 1, "Lowdin_charge_e": -0.24, "moment_added_to_the_cell_muB": 1.0, "guest's_Hirshfeld_moment_muB": 0.06, "relaxation_volume_from_the_cell's_pressure_ang3": 10.1, "atoms": ["N 0.00 0.00 0.00", "C -1.04 0.73 0.00", "C 0.39 -0.27 -1.30", "C 0.39 -0.27 1.30", "C 0.26 -1.76 -1.30", "C 0.26 -1.76 1.30", "C 1.75 0.34 -1.30", "C 1.75 0.34 1.30", "C -0.68 2.10 0.00", "C -2.21 -0.06 0.00", "C 0.97 -2.25 0.00", "C 2.44 -0.16 0.00", "C -0.52 0.37 -2.46", "C -0.52 0.37 2.46", "C 0.87 2.41 0.00", "C -1.98 -1.62 0.00"]}}, "notes_on_the_results": {"doubts": ["Atoms over two bonds from the defect moved by up to 0.9 Å, so the core has shifted or been rebuilt, and the value holds for one defect in each 10 Å of line."]}, "run_times": ["r²SCAN relaxation of the host alone in the dipole's cell, with a search for lower electronic states, in our DFT code (576 atoms): 310 s on 8 vCPUs (AMD EPYC).", "a search of a defect's sites and shapes, with the learned potential PET-MAD, 2 runs (576 atoms): 693 to 818 s each on 16 vCPUs (AMD EPYC).", "r²SCAN relaxation of the defect in the dipole's cell, with a search for lower electronic states, in our DFT code, 12 runs (577 atoms): 16 to 21 s each on one H100.", "relaxations with a learned potential, and not DFT, 16 runs (577 atoms): 8 to 34 s each on one shared H100.", "r²SCAN relaxation of the host after the guest has left, in the dipole's cell, with a search for lower electronic states, in our DFT code, 6 runs (576 atoms): 20 to 44 s each on one H100.", "HSE06 single point of the defect in the dipole's cell, with a search for lower electronic states, in our DFT code, 3 runs (577 atoms): 22 to 24 s each on one H100.", "HSE06 single point of the host alone in the dipole's cell, with a search for lower electronic states, in our DFT code (576 atoms): 22 s on one H200.", "r²SCAN relaxation of carriers that the clean core traps, in the dipole's cell, with a search for lower electronic states, in our DFT code, 2 runs (576 atoms): 314 to 429 s each on 8 vCPUs (AMD EPYC).", "dielectric-dependent r²SCAN hybrid single point of the defect in the dipole's cell, with a search for lower electronic states, in our DFT code (577 atoms): 37 s on one H100.", "dielectric-dependent r²SCAN hybrid single point of the host alone in the dipole's cell, with a search for lower electronic states, in our DFT code (576 atoms): 29 s on one H100.", "r²SCAN relaxation of the host alone in the perfect supercell, with a search for lower electronic states, in our DFT code (576 atoms): 261 s on 8 vCPUs (AMD EPYC).", "r²SCAN relaxation of the defect in the perfect supercell, with a search for lower electronic states, in our DFT code, 3 runs (577 atoms): 14 to 19 s each on one H100.", "HSE06 single point of the defect in the perfect supercell, with a search for lower electronic states, in our DFT code, 3 runs (577 atoms): 22 to 24 s each on one H100.", "HSE06 single point of the host alone in the perfect supercell, with a search for lower electronic states, in our DFT code (576 atoms): 25 s on one H200.", "dielectric-dependent r²SCAN hybrid single point of the defect in the perfect supercell, with a search for lower electronic states, in our DFT code (577 atoms): 26 s on one H100.", "dielectric-dependent r²SCAN hybrid single point of the host alone in the perfect supercell, with a search for lower electronic states, in our DFT code (576 atoms): 42 s on one H200."]}